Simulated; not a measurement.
{"formula": "Na3MoBr8", "space_group": "C222", "property": "magnetic ground state among collinear orders", "method": {"name": "r²SCAN+U+rVV10 (U = 2.7 eV on Mo)", "program": "dft", "known_error": "On oxides and halides with a U in our tests, it told rightly whether a magnet has a net moment or is an antiferromagnet in 158 of 184, missed measured ordered moments by 0.3 μB on average, and gave an order to 10 of 11 that really have none. Its competing phases and elements may have used any of our builds. Put on one zero, their energies agreed within 0.13 meV per atom in nine of ten, but about one magnetic run in fifty ended in another state."}, "notes": ["The moments are spins alone, and a site's is that within a sphere whose radius is about 0.4 of its atom's shortest bond. That holds only a third to three quarters of a 4d or 5d ion's spin.", "A label such as Br1 counts that element's sites, in the structure's order.", "The polarisation is averaged over about 0.1 eV."], "caution": "Some of these results are doubtful; see the notes after them.", "structure": {"cell": {"a": 7.22, "b": 11.406, "c": 8.692}, "sites": [["Na", "2a", 0, 0, 0], ["Na", "4k", 0.25, 0.25, 0.7521], ["Mo", "2d", 0, 0, 0.5], ["Br", "4g", 0, 0.2506, 0], ["Br", "4h", 0, 0.2262, 0.5], ["Br", "8l", 0.248, -0.0038, 0.708]], "relaxed_in": "r²SCAN+U+rVV10 (U = 2.7 eV on Mo)", "starting_structure": "a calculated one from the Alexandria database"}, "values": {"magnetic_order": "ferromagnetic", "kind_of_order_is_decided_in_this_method": false, "net_moment_μB_per_formula_unit": 1.0, "magnetisation_T": 0.033, "site_moments_μB": {"Mo": 1.57, "Br1": -0.27, "Br2": -0.08, "Br3": -0.03}, "spin_polarisation_at_fermi_level_percent": 96, "whole_band_gap_of_the_insulating_spin_eV": 2.15, "list_of_orders": [{"order": "parallel spins", "energy_meV_per_magnetic_atom": 0}, {"order": "spins opposed in none of the Mo–Mo pairs at 6.73 Å and all at 8.73 Å", "energy_meV_per_magnetic_atom": 1.4}, {"order": "spins opposed in 1/4 of the Mo–Mo pairs at 6.73 Å and none at 8.73 Å", "energy_meV_per_magnetic_atom": 22}, {"order": "spins opposed in half of the Mo–Mo pairs at 6.73 Å and all at 8.73 Å", "energy_meV_per_magnetic_atom": 47}, {"order": "spins opposed in all of the Mo–Mo pairs at 6.73 Å and none at 8.73 Å", "energy_meV_per_magnetic_atom": 58}]}, "ground_state": {"method": "r²SCAN+U+rVV10", "program": "dft", "energy_above_hull_meV_per_atom": 128}, "notes_on_the_results": {"notes": ["By their coarse meshes of k-points, the list's energies can be several meV off.", "The magnetic order is undecided, since the lowest states are too close to rank with confidence. One of them has opposed spins and no net moment, and the values are for another.", "This is the lowest state found from 12 collinear starts. The list's distances and energies, per Mo, are from rougher runs with fewer k-points, on the structure relaxed from parallel spins. With the two compared states relaxed and with the full k-points, the best other state lies 2.7 meV per Mo higher. The list leaves out further states, from +49 up.", "The electrons with a U may settle in several states, and this is the lowest that a search found in this cell.", "It is a half-metal, with its gap in the minority spin.", "The crystal comes out as a metal with its U, which suits insulators: a U favours moments, and an order of charges or orbitals that would open a gap can be missed."]}}